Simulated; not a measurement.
{"formula": "Au(SeO3)Cl", "space_group": "P-1", "property": "point defect", "of": {"defect": "interstitial Au"}, "method": {"name": "r²SCAN+rVV10 supercell at one k-point, searched from several starting structures in PBEsol, relaxed in VASP, given its energies by single points in our DFT code, corrected for its size, and set against HSE06's band edges", "program": "VASP 6.6.1 for the supercells' structures, with our DFT code for their energies, our DFT code for the band edges and the permittivity, our DFT code for the search for higher spins, and pydefect 0.10.1 for the correction", "known_error": "This sort of defect wasn't checked systematically, but donors' levels deeper than 0.1 eV were 0.4 eV from measured ones on average, and anion vacancies' 0.6 eV; formation energies were 0.5 eV off for Schottky and Frenkel pairs, nearly all in halides, and a like calculation of neutral oxygen vacancies was 0.8 eV off. All those tests but the oxygen vacancies' had VASP's energies for the supercells, and not our DFT code's. For those energies the cells weren't relaxed again in our DFT code, which would usually change the energies only slightly."}, "notes": ["Charges from +3 to −1 were calculated, in a supercell of 72 atoms whose images lie 10.8 Å apart. There, at one mean-value k-point, away from Γ, VASP relaxed eleven defect structures with PBEsol, and then, with r²SCAN+rVV10, the best at each charge that the defect held. A relaxation stops, often at its first step in the second functional, once it is predicted to gain under 4 meV more in the first or 8 meV in the second, and that gain is counted. One that runs out of steps may have up to 50 meV left. The size correction (after Kumagai and Oba) uses a static permittivity of 4.0 to 8.3 by axis.", "The remaining notes are on the crystal's structure and ground state.", "In our tests on compounds of Rh, Ir, Pd, Pt or Au with oxygen or a halogen, the gap in r²SCAN+rVV10 was typically 30 to 50% narrower than HSE06's, which may itself be too wide."], "caution": "Some of these results are doubtful; see the notes after them.", "structure": {"cell": {"a": 4.171, "b": 9.725, "c": 10.543, "alpha": 80.25, "beta": 87.65, "gamma": 86.92}, "sites": [["Au", "1a", 0, 0, 0], ["Au", "1b", 0, 0, 0.5], ["Au", "2i", 0.003, 0.5801, 0.1864], ["Se", "2i", 0.2212, 0.7134, 0.8982], ["Se", "2i", 0.3072, 0.1337, 0.7263], ["Cl", "2i", 0.2719, 0.1992, 0.432], ["Cl", "2i", 0.357, 0.497, 0.654], ["O", "2i", 0.0288, 0.7628, 0.2457], ["O", "2i", 0.0864, 0.0043, 0.6831], ["O", "2i", 0.0695, 0.3982, 0.1261], ["O", "2i", 0.0886, 0.1706, 0.0699], ["O", "2i", 0.3447, 0.6468, 0.0502], ["O", "2i", 0.3766, 0.0459, 0.8788]], "relaxed_in": "r²SCAN+rVV10", "starting_structure": "a measured one from the Crystallography Open Database"}, "values": {"host_band_gap_eV": 2.75, "stable_charges": [2, 1, 0], "further_charges_may_be_stable": true, "transition_levels": [{"charges": "+2/+1", "above_valence_band_eV": 0.18, "below_conduction_band_eV": 2.57}, {"charges": "+1/0", "above_valence_band_eV": null, "below_conduction_band_eV": null}], "formation_energy_with_fermi_level_at_valence_band_top_eV": {"+2": -1.26, "+1": -1.08, "0": null}, "formation_energy_with_fermi_level_in_mid_gap_eV": 0.3, "growth_for_these_energies": {"chemical_potentials_from_elements_at_0_K_eV": {"Au": 0.0}, "in_equilibrium_with": ["elemental Au", "solid SeO₂ from the Materials Project"]}, "unpaired_electrons": {"+2": 1, "+1": 0, "0": 1}}, "ground_state": {"method": "r²SCAN+rVV10", "program": "our DFT code", "energy_above_hull_meV_per_atom": 0, "magnetic_order": "none"}, "notes_on_the_results": {"notes": ["Aligned by the mean electrostatic potential, HSE06's valence-band top lies 0.65 eV below r²SCAN+rVV10's, and its conduction-band bottom 0.46 eV above r²SCAN+rVV10's, whose gap is 1.65 eV with the supercell's settings. These values leave out spin–orbit coupling, which hardly changes the ground state's gap. Unless it is said below, a deep level stays put while those edges move, so its depth changes by that edge's shift.", "The formation energies and levels are from single points in our DFT code with r²SCAN+rVV10, at the same k-point, on the structures that VASP relaxed: the perfect cell's and the defect's at charges of +3, +2, +1, 0 and −1, and also as the trapped electron distorts it. The elements' energies are our DFT code's too, as the chemical potentials are. The structures, the spins, the orbitals that decide which states count and the relaxation that follows a capture are VASP's. So are r²SCAN's own gap and band edges above.", "It isn't known whether the defect can turn negative.", "At a charge of +2, with one unpaired electron and 46% of the atoms' spin on one Au, it has 1 O at 2.22 Å and 3 Cl at 2.42 to 2.53 Å. At a charge of +1, it has 2 Cl at 2.33 Å. At a charge of 0 the defect has the localised electron. 42% of its orbital is on one Au, with 11% on one Cl and 28% in all on three O nearby. The Au's 3 bonds to O, of 1.98 to 2.01 Å, lengthen by between 0.09 and 0.11 Å, and its bond to Cl, of 2.32 Å, lengthens by 0.11 Å.", "By these energies the crystal can't form from Cl₂ and O₂ at 1000 K and 1 bar (−1.20 eV for Cl and −1.10 eV for O), so the growth that needs the least of those gases is taken, whether or not it is the best.", "Where a closed shell's last filled and first empty orbitals lay close in energy and were at least partly localised, our DFT code relaxed it in r²SCAN+rVV10 both without spin and as a triplet. For the charge of +3, where they lay 0.16 eV apart, the triplet puts a hole into the valence band, and so isn't counted as a state of the defect; its total energy is 0.15 eV higher than the closed shell's. With the true, wider gap the defect might hold such a triplet, so the spin at +3 is unsure in r²SCAN+rVV10. No state with opposed spins and no net moment was sought.", "The following capture's numbers are only for information, and aren't settled, since the energy of one of its two charges isn't. At a charge of 0 the defect can capture a hole from the valence-band top, which frees 1.90 eV. The atoms then move, by 3.2 amu^½ Å in mass-weighted distance, and give 0.50 eV to phonons, so the emission peaks at 1.41 eV. Of that relaxation, 0.11 eV is the correction for the cell's size, mostly for the ions' polarisation beyond it. The motion and its forces are only those within the cell. By the forces that set off that motion, the phonons' mean energy is 62 meV, and so the Huang–Rhys factor is 7.9. That makes the band 0.41 eV wide at half its height in the cold, and 0.45 eV at 300 K. The two states' parabolas cross 1.00 eV up, which is the classical barrier to capture without light. Any error in HSE06's gap passes into these energies.", "Where Au has a partly filled d or f shell, its levels are less sure, since r²SCAN misplaces such a shell. That near the valence-band top, and at so high a charge, (+2/+1) may not lie in the gap at all, given the error of the correction for the cell's size.", "This method gives each carrier all of its band edge's move from r²SCAN to HSE06, or none of it, though a carrier may really take a part. Carriers that several atoms near the defect share are given none, which may leave the calculated state too low at a charge of +3 and +2. So the energy at a charge of +3 turns on that, and isn't settled.", "At a charge of 0 the electron is loosely trapped. In our tests such ones came out up to 1.1 eV deeper than in HSE06, so that charge's energy and levels aren't settled.", "These numbers aren't settled, and are only for information. With the Fermi level at the valence-band top, the formation energy came out at −0.82 eV at a charge of +3 and 0.83 eV at 0. A localised carrier's energy is from an orbital of the distorted cell without it, and moves with its band edge from r²SCAN to HSE06. Counted from the valence-band top, the runs put the level (+1/0) at 1.90 eV.", "With the Fermi level less than 1.08 eV above the valence-band top its energy is below zero, so it would form until it had pushed the Fermi level back.", "The level (+2/+1) lies inside r²SCAN's own valence band, and would leave the gap if it moved with that edge to HSE06's. Each charge's spin was chosen at a k-point that splits degenerate levels, and in PBEsol unless another came close there or a triplet was run as above, so a higher one may be the true one. Only its likeliest places were calculated, so a lower one may have been missed. Only the nearest neighbours are listed, so longer bonds may be left out. HSE06 often makes so wide a gap too narrow, by a few tenths of an eV or, in the widest, by over 2 eV, so levels may lie further from one edge or both than is given, and one just inside the true gap may be missed. The edges' error also passes into the formation energies of charged states, and of those with a shallow or localised carrier."]}, "run_times": {"this_property": ["Our DFT code, r²SCAN single point (24 atoms, 24 k-points): 25 s on 4 vCPUs (AMD EPYC).", "Our DFT code, r²SCAN single point (24 atoms, 96 k-points): 20 s on 16 vCPUs (AMD EPYC).", "Our DFT code, r²SCAN single point with band energies, 3 runs (24 atoms, 24 k-points): from 13 s (bands at 30 k-points) to 21 s (bands at 109 k-points) on 16 vCPUs (AMD EPYC), summing to 54 s.", "Our DFT code, HSE06 single point with band energies (24 atoms, 24 k-points, bands at 1 k-point): 4.6 min on 16 vCPUs (Intel Xeon).", "Our DFT code, r²SCAN single point with band energies (24 atoms, 56 k-points, bands at 4 k-points): 14 s on 16 vCPUs (Intel Xeon).", "Our DFT code, r²SCAN DFPT Γ-point phonons, permittivity and Born charges with their ground state (24 atoms, 40 k-points, further k-points of its own for the field's response): 4.0 min on 16 vCPUs (Intel Xeon).", "pydefect, finite-size charge corrections, 20 runs: 2 to 4 s each on 4 vCPUs, summing to 51 s.", "Our DFT code, r²SCAN+rVV10 relaxation of a supercell's atoms, to compare its spins, 2 runs (73 atoms, 1 k-point): 2.5 min (4 steps) and 17 min (spin-polarised, 6 steps) on 4 vCPUs (Intel Xeon).", "Our DFT code, r²SCAN+rVV10 single point, 7 runs (1 k-point): from 43 s (73 atoms, charged cell) to 2.7 min (73 atoms, spin-polarised) on 4 vCPUs (Intel Xeon), summing to 9.7 min.", "Our DFT code, r²SCAN+rVV10 single point with band energies, 2 runs (24 atoms, 56 k-points): 98 s (bands at 4 k-points) and 99 s (bands at 13 k-points) on 4 vCPUs (Intel Xeon).", "Its runs, timed or not, include those on the perfect crystal, and any on an element, but not those behind its hull of competing phases."]}}